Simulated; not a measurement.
{"formula": "CuRh2F11", "space_group": "Iba2", "property": "orbital make-up of the electronic states", "method": {"name": "r²SCAN+U+rVV10 (U = 3 eV on Cu), with Löwdin's projections of the states", "program": "our DFT code", "known_error": "In our tests on eleven compounds of Cr to Ni, VASP's U, which acts on other orbitals than our DFT code's, gave the d states 1 to 9 points more of the valence edge, in one made the lowest empty state another band's, and moved the d states' centre up by up to 0.4 eV and the anion's p down by up to 0.6 in the five where those were compared, while another choice of orbitals often changes a share by 10 to 60% of itself."}, "notes": ["Our DFT code projects the states on free atoms' orbitals, made orthogonal by Löwdin's method, and our own script averages over energy, so counts and shares are approximate.", "A shell's centre is the mean energy of the middle 80% of its filled states, over all its element's atoms, and its marks are the means around their 10% and 90% points. Its count includes its share of the bonds, so a formally empty shell has one too.", "What a shell has below the lowest energy that is counted, as in the 2s bands of N, O and F, is left out, so its count can be short.", "Energies are from the valence-band top, and states are counted down to −12 eV. A shell may have gaps between its marks, so its centre is a mean and needn't be a level. Weight in a distant band can pull a mark far out, and the centre too.", "The U lowers the filled states of the shell that it acts on and raises the empty ones, so these figures depend on its size.", "The shares of the highest filled and the lowest empty state are means over any states that are degenerate with them. Those within 0.3 eV can differ, since a flatter band nearby can outweigh that state.", "The rest of the states lies in shells that aren't named, such as most elements' outer s, or in no orbital, as between the atoms. Most metals' empty p shells aren't projected on, so their neighbours' counts and shares take in part of that weight.", "The remaining notes are on the crystal's structure and ground state.", "r²SCAN+U+rVV10 can choose the wrong magnetic order, or give one to a crystal that really has none.", "Where Cu is beyond divalent, the gap and the moments can be false: r²SCAN with a U gave both to LaCuO₃, whose films are paramagnetic metals (Wang et al., arXiv:2504.07369, 2025).", "With a U, an order of the d orbitals can distort a crystal far more than it really does."], "caution": "The crystal's structure or ground state is in some doubt; see the notes after the results.", "structure": {"cell": {"a": 7.341, "b": 10.914, "c": 9.564}, "sites": [["Cu", "4a", 0, 0, 0], ["Rh", "8c", 0.1908, 0.403, 0.2031], ["F", "4b", 0, 0.5, 0.2996], ["F", "8c", 0.0454, 0.3845, 0.0497], ["F", "8c", 0.1039, 0.2648, 0.2874], ["F", "8c", 0.1237, 0.1763, 0.603], ["F", "8c", 0.1463, 0.0755, 0.8621], ["F", "8c", 0.1919, 0.0477, 0.1299]], "relaxed_in": "r²SCAN+U+rVV10 (U = 3 eV on Cu)", "starting_structure": "a calculated one from the Alexandria database"}, "values": {"filled_shells": {"Cu 3d": {"electrons_per_atom": 9.1, "centre_eV": -3.74, "lower_mark_eV": -6.1, "upper_mark_eV": -1.9}, "Rh 4d": {"electrons_per_atom": 6.5, "centre_eV": -3.9, "lower_mark_eV": -6.8, "upper_mark_eV": -0.3}, "F 2p": {"electrons_per_atom": 5.5, "centre_eV": -3.69, "lower_mark_eV": -6.3, "upper_mark_eV": -1.6}}, "shares_within_0.3_eV_of_the_valence_band_top_percent": {"Rh 4d": 56, "F 2p": 41, "Cu 3d": 1, "the rest": 2}, "shares_within_0.3_eV_of_the_conduction_band_bottom_percent": {"Rh 4d": 57, "F 2p": 40, "Cu 3d": 1, "the rest": 2}, "shares_of_the_highest_filled_state_percent": {"Rh 4d": 54, "F 2p": 44, "Cu 3d": 1, "the rest": 2}, "shares_of_the_lowest_empty_state_percent": {"Rh 4d": 57, "F 2p": 38, "Cu 3d": 3, "the rest": 2}, "other_spins_edge_below_the_valence_band_top_eV": 0.37, "other_spins_edge_above_the_conduction_band_bottom_eV": 2.09, "top_and_bottom_have_opposite_spins": false}, "ground_state": {"method": "r²SCAN+U+rVV10", "program": "our DFT code", "energy_above_hull_meV_per_atom": 67, "magnetic_order": "ferromagnetic", "kind_of_order_is_decided_in_this_method": false}, "notes_on_the_results": {"notes": ["The remaining notes are on the crystal's structure and ground state.", "The crystal's relaxation began in space group Ibam with 28 atoms in the primitive cell, and didn't keep that symmetry.", "The magnetic order is undecided, since the lowest states are too close to rank with confidence.", "The electrons with a U may settle in several states, and this is the lowest that a search found in this cell.", "The crystal has moments on Rh, which has no U, and in our tests on such compounds so narrow a gap in r²SCAN+U+rVV10 was typically a seventh of HSE06's.", "The ground state leaves out spin–orbit coupling, which is strong on Rh, and can change or remove the moments, and with them the order and any gap."]}, "run_times": {"this_property": ["Our DFT code, r²SCAN+U+rVV10 single point with density of states (56 atoms, 36 k-points, 240-point k-mesh for the density of states, spin-polarised): 13 min on 16 vCPUs (AMD EPYC)."]}}